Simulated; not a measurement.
{"formula": "NdAlGe", "space_group": "I4_1md", "property": "relaxed structure and ground state", "method": {"name": "r²SCAN", "program": "our DFT code", "in_general": "The crystal is relaxed with density functional theory in our DFT code, a plane-wave PAW code, using r²SCAN, a meta-GGA functional, with spin. DFT starts from a learned potential's guess (PET-MAD or PET-OMat) where that lies near the starting structure, and from the starting structure too where the guess goes far. A few collinear magnetic orders are tried wherever a moment survives, and the relaxation keeps the starting symmetry unless such an order lowers it. All this is at 0 K, for perfectly ordered crystals, without zero-point energy, spin–orbit coupling, a Hubbard U or long-range dispersion forces.", "caveats": ["Holding 4f in the core leaves false steps in formation energy. Beyond La's own error against measurement, our sesquioxides in plain r²SCAN are bound too weakly by 0.4 eV for each Pr, 0.25 for Nd and 0.1 for Sm, and too strongly by up to 0.1 for Tb to Er and 0.2 for Tm.", "The steps are smaller in alloys. The energy above competing phases mostly cancels these steps. A frozen 4f shell overstates the lanthanides' contraction. In our r²SCAN tests against measured cells, insulators' volumes were typically 2% too large with Pr or Nd and 1 to 2% too small with Dy to Tm, against 0.5% too large with Y, La or Lu.", "Our PAW files hold the 4f electrons of Nd in the core, as those of a trivalent ion, so its 4f moments and levels are left out unless a method treats that shell by name."]}, "notes": ["Nd is calculated as trivalent, with its 4f electrons held in the core, so their moment and levels are left out. Its PAW file is pslibrary's, regenerated by Quantum ESPRESSO 7.5's atomic code with an added f projector that was set by agreement with VASP.", "Holding 4f in the core leaves false steps in formation energy. Beyond La's own error against measurement, our sesquioxides in plain r²SCAN are bound too weakly by 0.4 eV for each Pr, 0.25 for Nd and 0.1 for Sm, and too strongly by up to 0.1 for Tb to Er and 0.2 for Tm. Gd's and Lu's, with 4f in the valence, are 0.15 and 0.2 too weak on that scale. The steps are smaller in alloys. The energy above competing phases mostly cancels these steps. A frozen 4f shell overstates the lanthanides' contraction. In our r²SCAN tests against measured cells, insulators' volumes were typically 2% too large with Pr or Nd and 1 to 2% too small with Dy to Tm, against 0.5% too large with Y, La or Lu."], "values": {"volume_Å3_per_atom": 22.25, "density_g_per_cm3": 6.07, "formation_energy_eV_per_atom": -0.779, "band_gap_eV": 0.0, "magnetic_order_without_4f_moments": "none"}, "structure": {"cell": {"a": 4.267, "c": 14.663}, "sites": [["Nd", "4a", 0, 0, 0], ["Al", "4a", 0, 0, 0.4159], ["Ge", "4a", 0, 0, 0.5822]], "relaxed_in": "r²SCAN", "starting_structure": "a calculated one from the Materials Project", "before_relaxation": {"space_group": "I4_1md", "cell": {"a": 4.268, "c": 14.655}, "sites": [["Nd", "4a", 0, 0, 0], ["Al", "4a", 0, 0, 0.416], ["Ge", "4a", 0, 0, 0.5821]]}}, "notes_on_the_results": {"notes": ["Relaxed NdAlGe: space group I4_1md, 6 atoms in the primitive cell, 22.25 Å³ per atom, 6.07 g/cm³", "Neighbours: Nd has 6 Al (2 at 3.24 and 4 at 3.26 Å) and 6 Ge (4 at 3.25 and 2 at 3.26 Å). Al has 3 Ge (1 at 2.44 and 2 at 2.46 Å) and 6 Nd (2 at 3.24 and 4 at 3.26 Å). Ge has 3 Al (1 at 2.44 and 2 at 2.46 Å) and 6 Nd (4 at 3.25 and 2 at 3.26 Å).", "Formation energy: −0.779 eV per atom, from double hcp Nd (space group P6_3/mmc), fcc Al (space group Fm-3m) and Ge (space group Fd-3m).", "Magnetism: no moments. No lower state came from starting with parallel spins. Nd's 4f moment is left out, since its 4f electrons are held in the core.", "Band gap (r²SCAN): none, as the valence and conduction bands overlap, by at least 0.22 eV. The density of states at the Fermi level, averaged over about 0.1 eV, is 0.05 per eV per atom."]}, "run_times": {"this_calculation": ["Our DFT code, r²SCAN single point, 5 runs (6 atoms): from 6 s (64 k-points, spin-polarised) to 11 s (800 k-points) on 4 vCPUs (AMD EPYC), summing to 42 s.", "Our DFT code, r²SCAN relaxation, 2 runs (6 atoms): 11 s (147 k-points, 5 steps) and 16 s (288 k-points, 4 steps) on 4 vCPUs (AMD EPYC).", "Our DFT code, r²SCAN single point with band energies, 3 runs (6 atoms, 400 k-points): from 8 s (bands at 33 k-points) to 14 s (bands at 172 k-points) on 4 vCPUs (AMD EPYC), summing to 31 s.", "Our DFT code, r²SCAN single point with band energies (6 atoms, 400 k-points, bands at 547 k-points): 8 s on 16 vCPUs (AMD EPYC).", "Together these used 8.8 vCPU-minutes."]}}